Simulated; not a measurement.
{"formula": "LaRuIn4", "space_group": "Cmcm", "property": "Mössbauer parameters", "of": {"nucleus": "99Ru"}, "method": {"name": "r²SCAN", "program": "dft", "known_error": "In our tests its isomer shifts missed 11 measured ones by 0.06 mm/s on average, of a range of 1.9."}, "notes": ["The parameters are for atoms at rest. Velocities are for the γ ray of 89.4 keV. The coupling is eQVzz, for the excited level's tabulated quadrupole moment Q of +231 mb (Stone, IAEA, INDC(NDS)-0833, 2021).", "The isomer shift is against Ru metal, from the density at the nucleus by a straight line that is fitted to the measured shifts of 11 sites. Four of those are complex ions, which we calculated in salts of our own choice. We haven't compared this nucleus's calculated couplings with measured ones.", "Spin–orbit coupling is left out, which can move the gradients at and beside In. In our tests it moved some heavy elements' by next to nothing, and Bi's in Bi₂Se₃ by over half.", "Where the asymmetry is near 1, the signs and Vzz's axis say little."], "structure": {"cell": {"a": 4.506, "b": 17.21, "c": 7.395}, "sites": [["La", "4c", 0, 0.3761, 0.25], ["Ru", "4c", 0, 0.7281, 0.25], ["In", "4a", 0, 0, 0], ["In", "4c", 0, 0.5734, 0.25], ["In", "8f", 0, 0.1863, 0.0514]], "relaxed_in": "r²SCAN", "starting_structure": "a calculated one from the Alexandria database"}, "values": {"sites": {"Ru": {"isomer_shift_mm_per_s": -0.49, "quadrupole_coupling_mm_per_s": -0.26, "Vzz_1e21_V_per_m2": -3.39, "asymmetry": 0.82, "Vzz_axis": "along b (towards a neighbouring In)"}}}, "ground_state": {"method": "r²SCAN", "program": "dft", "energy_above_hull_meV_per_atom": 35, "magnetic_order": "none"}, "notes_on_the_results": {"notes": ["By Löwdin's projections, Ru's d orbitals hold 7.65 electrons, and dxy + dx²−y² − (dxz + dyz)/2 − dz² is +0.05, with z along the axis of Vzz. These counts move charge from anions to cations, so they compare only between sites with like neighbours, and to about 0.03 electron. A positive imbalance makes Vzz more positive, but uneven p orbitals, which aren't counted, often outweigh it."]}, "run_times": {"this_property": ["r²SCAN single point with electric field gradients, 2 runs (12 atoms): 15 s (756 k-points) and 20 s (360 k-points) on 16 vCPUs.", "r²SCAN single point (12 atoms, 360 k-points): 13 s on 16 vCPUs (AMD EPYC).", "Together these used 13 vCPU-minutes."]}}